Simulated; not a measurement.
{"formula": "C12H20Cl2N2OPt", "space_group": "P-1", "property": "orbital make-up of the electronic states", "method": {"name": "r²SCAN+rVV10, with Löwdin's projections of the states", "program": "our DFT code", "known_error": "In our tests on 61 crystals, our DFT code and VASP agreed within 0.05 eV on a centre and 1 point on a share nine times in ten, but another choice of orbitals often changes a share by 10 to 60% of itself, and typically moves a centre by 0.1 eV, or by 0.3 for an early metal's d and 0.7 for a metal's p."}, "notes": ["Our DFT code projects the states on free atoms' orbitals, made orthogonal by Löwdin's method, and our own script averages over energy, so counts and shares are approximate.", "A shell's centre is the mean energy of the middle 80% of its filled states, over all its element's atoms, and its marks are the means around their 10% and 90% points. Its count includes its share of the bonds, so a formally empty shell has one too.", "Energies are from the valence-band top, and states are counted down to −12 eV. A shell may have gaps between its marks, so its centre is a mean and needn't be a level. Weight in a distant band can pull a mark far out, and the centre too.", "The shares of the highest filled and the lowest empty state are means over any states that are degenerate with them. Those within 0.3 eV can differ, since a flatter band nearby can outweigh that state.", "The rest of the states lies in shells that aren't named, such as most elements' outer s, or in no orbital, as between the atoms. Most metals' empty p shells aren't projected on, so their neighbours' counts and shares take in part of that weight.", "These states are calculated without spin–orbit coupling, which would split Pt 5d.", "The remaining notes are on the crystal's structure and ground state.", "In a crystal of molecules, the gap in r²SCAN+rVV10 was typically 35 to 45% narrower than by G₀W₀ in our tests.", "With spin–orbit coupling a gap in r²SCAN+rVV10 is usually too narrow, so it needn't be nearer the real one than the gap without."], "caution": "Some of these results are doubtful; see the notes after them.", "values": {"filled_shells": {"N 2p": {"electrons_per_atom": 3.8, "centre_eV": -6.72, "lower_mark_eV": -10.3, "upper_mark_eV": -2.7}, "H 1s": {"electrons_per_atom": 0.7, "centre_eV": -5.78, "lower_mark_eV": -10.3, "upper_mark_eV": -2.8}, "Pt 5d": {"electrons_per_atom": 8.6, "centre_eV": -1.37, "lower_mark_eV": -4.9, "upper_mark_eV": -0.1}, "C 2p": {"electrons_per_atom": 2.9, "centre_eV": -5.15, "lower_mark_eV": -9.2, "upper_mark_eV": -1.7}, "O 2p": {"electrons_per_atom": 4.2, "centre_eV": -4.72, "lower_mark_eV": -8.2, "upper_mark_eV": -1.2}, "Cl 3p": {"electrons_per_atom": 5.5, "centre_eV": -2.32, "lower_mark_eV": -4.2, "upper_mark_eV": -0.4}}, "shares_within_0.3_eV_of_the_valence_band_top_percent": {"Pt 5d": 48, "C 2p": 20, "Cl 3p": 20, "O 2p": 5, "N 2p": 2, "H 1s": 1, "the rest": 5}, "shares_within_0.3_eV_of_the_conduction_band_bottom_percent": {"Pt 5d": 41, "Cl 3p": 18, "C 2p": 17, "N 2p": 13, "H 1s": 2, "the rest": 10}, "shares_of_the_highest_filled_state_percent": {"Pt 5d": 57, "Cl 3p": 29, "C 2p": 5, "N 2p": 2, "O 2p": 1, "the rest": 6}, "shares_of_the_lowest_empty_state_percent": {"Pt 5d": 43, "Cl 3p": 17, "C 2p": 14, "N 2p": 12, "H 1s": 2, "the rest": 12}}, "structure": {"cell": {"a": 6.347, "b": 9.827, "c": 12.466, "alpha": 107.55, "beta": 91.68, "gamma": 107.69}, "sites": [["N", "2i", 0.2072, 0.1517, 0.2827], ["N", "2i", 0.2775, 0.2107, 0.0669], ["H", "2i", 0.0264, 0.4582, 0.2515], ["H", "2i", 0.0351, -0.0006, 0.6621], ["H", "2i", 0.0728, 0.2818, 0.408], ["H", "2i", 0.1096, 0.511, 0.6246], ["H", "2i", 0.12, 0.9167, 0.2381], ["H", "2i", 0.1605, 0.6164, 0.3746], ["H", "2i", 0.1356, 0.4249, 0.0345], ["H", "2i", 0.1588, 0.1516, 0.5477], ["H", "2i", 0.2155, 0.9133, 0.4335], ["H", "2i", 0.2128, 0.1797, 0.9836], ["H", "2i", 0.2978, 0.3863, 0.3535], ["H", "2i", 0.298, 0.2001, 0.7691], ["H", "2i", 0.3366, 0.7018, 0.1119], ["H", "2i", 0.361, 0.1579, 0.2569], ["H", "2i", 0.33, 0.6561, 0.8046], ["H", "2i", 0.383, 0.1499, 0.068], ["H", "2i", 0.4111, 0.3989, 0.5517], ["H", "2i", 0.4485, 0.0158, 0.3847], ["H", "2i", 0.4345, 0.1628, 0.5828], ["H", "2i", 0.4352, 0.688, 0.5464], ["Pt", "2i", 0.0039, 0.1493, 0.1487], ["C", "2i", -0.0003, 0.4552, 0.676], ["C", "2i", 0.1317, 0.011, 0.3143], ["C", "2i", 0.2382, 0.2888, 0.3827], ["C", "2i", 0.2868, 0.0166, 0.4121], ["C", "2i", 0.296, 0.4694, 0.0871], ["C", "2i", 0.2915, 0.4204, 0.7771], ["C", "2i", 0.3176, 0.1566, 0.5142], ["C", "2i", 0.3932, 0.3716, 0.1117], ["C", "2i", 0.3981, 0.2983, 0.48], ["C", "2i", 0.4089, 0.6237, 0.1311], ["C", "2i", 0.3856, 0.3205, 0.8022], ["C", "2i", 0.4026, 0.576, 0.8197], ["O", "2i", 0.0898, 0.3572, 0.7111], ["Cl", "2i", 0.216, 0.8536, 0.0036], ["Cl", "2i", 0.305, 0.906, 0.7589]], "relaxed_in": "r²SCAN+rVV10", "starting_structure": "a measured one from the Crystallography Open Database"}, "ground_state": {"method": "r²SCAN+rVV10", "program": "our DFT code", "energy_above_hull_meV_per_atom": 163, "magnetic_order": "none"}, "notes_on_the_results": {"notes": ["What a shell has below the lowest energy that is counted, as in the 2s bands of N, O and F, is left out, so its count can be short. That limit may run through a band here, so the marks and centres of N 2p and H 1s may depend on it."]}, "run_times": {"this_property": ["Our DFT code, r²SCAN+rVV10 single point with density of states (76 atoms, 45 k-points, 350-point k-mesh for the density of states): 2.6 min on 16 vCPUs (AMD EPYC)."]}}